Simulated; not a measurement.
{"formula": "AgF2", "space_group": "Pbcn", "property": "lattice thermal conductivity", "of": {"temperature_K": 600}, "method": {"name": "the phonons' Boltzmann equation with three-phonon, four-phonon and isotope scattering but none by spins, and wave-like tunnelling between branches, on forces from r²SCAN+rVV10", "program": "The DFT code, phono3py 4.13 and FourPhonon 1.3, with our own scripts for the force constants", "known_error": "In our tests near 300 K, some in PBEsol, crystals that were too anharmonic for this method or had imaginary modes came out at 0.3 to 4 times the measured value."}, "notes": ["The forces are those of the antiferromagnetic state that was calculated, at 0 K. Heat that the spins carry is left out, and so is their scattering of phonons. That scattering would lower the lattice's part, above all where the spins are disordered. In our test at 300 K, MnF₂, MnO and MnTe, and NiO and Fe₂O₃ with a U, came out at 0.7 to 1.4 times their measured conductivities, but Cr₂O₃ at 3.4 times.", "Wavevectors q are in the reciprocal axes of the conventional cell.", "The remaining notes are on the crystal's structure and ground state.", "Without a U, the gap in r²SCAN+rVV10 of a compound with moments on an open d shell can be several times too narrow.", "r²SCAN+rVV10 can choose the wrong magnetic order, or give one to a crystal that really has none."], "caution": "Some of these results are doubtful; see the notes after them.", "structure": {"cell": {"a": 5.451, "b": 9.987, "c": 5.693}, "sites": [["Ag", "8d", 0.1975, 0.1299, 0.0451], ["F", "4c", 0, 0.2737, 0.25], ["F", "4c", 0, 0.7997, 0.25], ["F", "8d", 0.2145, 0.4533, 0.8704]], "relaxed_in": "r²SCAN+rVV10", "starting_structure": "a calculated one from the Materials Cloud three-dimensional crystals database, as copied in the data set Massive Atomic Diversity"}, "values": {"conductivity_W_per_m_K": null}, "ground_state": {"method": "r²SCAN+rVV10", "program": "dft", "energy_above_hull_meV_per_atom": 47, "magnetic_order": "antiferromagnetic"}, "notes_on_the_results": {"notes": ["The conductivity isn't settled, since in displacements as large as thermal motion's at 600 K the cubic forces are 34.3% of the harmonic ones, and we trust force constants of the lattice at rest only up to 30%. The fitted force constants give no imaginary phonon.", "Its phonons' widths are on average 10.6% of their frequencies, where we trust this perturbation theory only up to 8%. The solution itself came to 0.99 W/(m K), as a mean over directions. That and the figures below may be far off, and count as no values. In our tests, crystals that were too anharmonic mostly came out at 0.4 to 0.9 times their measured conductivities, but CuI at 4 times. The force constants were fitted to the forces in 58 randomly displaced supercells, with Born charges found by perturbation theory with PBEsol+U, on the crystal as relaxed in that, with a U of 5 eV on Ag.", "By direction, the solution came to 0.80 W/(m K) along a, 0.77 along b and 1.38 along c.", "The heat capacity is 3.11 MJ/(m³ K). In displacements as large as classical thermal motion's, the cubic forces are 34% of the harmonic ones. The strongest bonds set that figure, which says little of a loosely held atom. Over all the modes, most of which carry little heat, the phonons' widths are on average 10.6% of their frequencies. Four-phonon collisions make 20% of the scattering of those that carry the heat.", "Half of the heat is carried by phonons below 40 cm⁻¹, and nine tenths below 149, in a spectrum that reaches 488. Half is carried by free paths of over 4.0 nm, in modes that hold 1.2% of the heat capacity. Half is carried by phonons that are faster than 1.6 km/s, and half by those that live longer than 2.4 ps. These medians follow whichever modes still carry the heat, so more scattering can raise them.", "By frequency, in steps of 25 cm⁻¹ from zero, the shares of the heat are 24, 37, 17, 6, 3, 3, 3, 2 and 0%, with 5% above 225. By branch, counted from the lowest at each wavevector, the first 6 carry 24, 23, 17, 6, 4 and 2%, and the other 66 together 24%.", "These are the 8 modes with the largest shares of the heat on this mesh of 245 wavevectors, each with its number of equivalent wavevectors, its frequency, speed and lifetime, and their joint share: branch 2 at q = (0, 1/5, 1/7), ×4, 20 cm⁻¹, 2.0 km/s, 12 ps, 3.0%; branch 3 at q = (0, 0, 1/7), ×2, 35 cm⁻¹, 3.9 km/s, 4.5 ps, 2.7%; branch 2 at q = (1/7, 1/5, 1/7), ×8, 28 cm⁻¹, 1.9 km/s, 5.8 ps, 2.6%; branch 1 at q = (1/7, 1/5, 1/7), ×8, 23 cm⁻¹, 2.0 km/s, 5.2 ps, 2.4%; branch 1 at q = (1/7, 0, 1/7), ×4, 24 cm⁻¹, 1.9 km/s, 8.1 ps, 1.9%; branch 3 at q = (0, 1/5, 0), ×2, 18 cm⁻¹, 2.7 km/s, 8.8 ps, 1.9%; branch 2 at q = (0, 1/5, 0), ×2, 15 cm⁻¹, 2.2 km/s, 11 ps, 1.6%; branch 1 at q = (0, 0, 1/7), ×2, 16 cm⁻¹, 1.8 km/s, 11 ps, 1.6%. The modes nearest Γ also stand for the longer waves that the mesh misses, so their shares, and those of the lowest frequencies, depend on the mesh. The four-phonon rates are sampled at random, so the lifetime and share of a mode that is scattered mostly that way can be far off.", "It would be 15% higher without four-phonon scattering, the same with one isotope of each element, and 1% lower by relaxation times, which treat every collision as resisting the flow. Tunnelling between modes gives 44% of it, or 0.44 W/(m K), which is left out of the shares of the heat above. Our own correction for the longest sound waves, which phono3py's mesh samples poorly, gives 7% of the conductivity. In grains of 100 nm, whose walls scatter every phonon, it is 0.94 W/(m K), or 95% as much. That includes 0.44 W/(m K) of tunnelling, which was calculated again with the walls' scattering added to the modes' widths. Of the heat in those grains, tunnelling aside, half is carried below 43 cm⁻¹ and nine tenths below 152, and the lowest three branches carry 62%. With tunnelling, the conductivity within such a grain is 0.77 W/(m K) along a, 0.74 along b and 1.32 along c. Tunnelling isn't calculated again for the mean values without four-phonon scattering and with one isotope of each element, but is held at 0.44 W/(m K).", "By the fitted force constants, the lowest optical mode at Γ is 45 cm⁻¹, moving the atoms mostly along a, with 80% of its kinetic energy on Ag and 20% on F; and the lowest mode of the waves that double the cell, at q = (0, 1/2, 0), is 28 cm⁻¹, moving the atoms mostly along a, with 76% of its kinetic energy on Ag and 24% on F. Under 40 cm⁻¹ the fit can be off by tens of cm⁻¹, and can hide a weak instability. A mode can be low because its atoms are heavy, so these shares needn't show which atom is held most loosely.", "At 600 K its phonons are strongly damped. Heat then also shifts their frequencies, which is left out, and can change the value by a third or more.", "A separate calculation of its harmonic spectrum, by frozen waves, found no imaginary mode at its own wavevectors.", "The remaining notes are on the crystal's structure and ground state.", "The crystal's relaxation moved far from the starting structure.", "The crystal lies 47 meV per atom above another structure of this formula, a measured one (COD 1509321) in space group Pbca."]}, "run_times": {"this_property": ["Drawing of randomly displaced supercells: 2 s on 4 vCPUs (AMD EPYC).", "r²SCAN+rVV10 single point, 62 runs (spin-polarised): from 19 s (72 atoms, 2×2×2 k-mesh) to 1.8 min (120 atoms, 12 k-points) on 16 vCPUs (AMD EPYC), summing to 49 min.", "PBEsol+U single point, 4 runs (24 atoms, spin-polarised): from 12 s (18 k-points, light settings) to 18 s (36 k-points) on 4 vCPUs (AMD EPYC), summing to 59 s.", "PBEsol+U search for the lowest filling of the orbitals, 2 runs (24 atoms, 8 k-points, spin-polarised, light settings): 9 to 21 s each on 4 vCPUs (AMD EPYC).", "PBEsol+U relaxation, 2 runs (24 atoms, spin-polarised): 25 s (120 k-points, 2 steps) and 26 s (36 k-points, 10 steps) on 16 vCPUs (AMD EPYC).", "PBEsol+U single point with band energies, 3 runs (24 atoms, 120 k-points, spin-polarised): from 23 s (bands at 33 k-points) to 41 s (bands at 94 k-points) on 16 vCPUs (AMD EPYC), summing to 1.7 min.", "PBEsol+U DFPT permittivity and Born charges with their ground state (24 atoms, 64 k-points, further k-points of its own for the field's response, spin-polarised): 2.8 min on 16 vCPUs (AMD EPYC).", "phono3py and FourPhonon, phonon Boltzmann transport with three-phonon scattering and randomly sampled four-phonon processes, after a fit of force constants to given forces (24 atoms, 245 three-phonon q-points): 7.2 min on 16 vCPUs (AMD EPYC).", "Together these used 17 vCPU-hours."]}}